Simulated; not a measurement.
{"formula": "Cu2PdSn", "space_group": "Pmmn", "property": "orbital make-up of the electronic states", "method": {"name": "r²SCAN, with Löwdin's projections of the states", "program": "our DFT code", "known_error": "In our tests on 61 crystals, our DFT code and VASP agreed within 0.05 eV on a centre and 1 point on a share nine times in ten, but another choice of orbitals often changes a share by 10 to 60% of itself, and typically moves a centre by 0.1 eV, or by 0.3 for an early metal's d and 0.7 for a metal's p."}, "notes": ["Our DFT code projects the states on free atoms' orbitals, made orthogonal by Löwdin's method, and our own script averages over energy, so counts and shares are approximate.", "A shell's centre is the mean energy of the middle 80% of its filled states, over all its element's atoms, and its marks are the means around their 10% and 90% points. Its count includes its share of the bonds, so a formally empty shell has one too.", "Energies are from the Fermi level, and states are counted down to −12 eV, or −17 for Sn 5s and Sn 5p. A shell may have gaps between its marks, so its centre is a mean and needn't be a level. Weight in a distant band can pull a mark far out, and the centre too.", "Densities of states are of both spins, and are converged to about 5%, except beside narrow peaks and in dips. Those at the Fermi level are averaged over about 0.1 eV, so beside a steep edge they take in its tail.", "The rest of the states lies in shells that aren't named, such as most elements' outer s, or in no orbital, as between the atoms. Most metals' empty p shells aren't projected on, so their neighbours' counts and shares take in part of that weight.", "These states are calculated without spin–orbit coupling, which would split Sn 5p."], "structure": {"origin_choice": 2, "cell": {"a": 4.411, "b": 5.515, "c": 4.832}, "sites": [["Cu", "4e", 0.25, 0.0019, 0.1506], ["Pd", "2a", 0.25, 0.25, 0.663], ["Sn", "2b", 0.25, 0.75, 0.6712]], "relaxed_in": "r²SCAN", "starting_structure": "a calculated one from the Open Quantum Materials Database"}, "values": {"filled_shells": {"Cu 3d": {"electrons_per_atom": 9.8, "centre_eV": -3.08, "lower_mark_eV": -4.4, "upper_mark_eV": -2.0}, "Pd 4d": {"electrons_per_atom": 9.4, "centre_eV": -3.42, "lower_mark_eV": -5.3, "upper_mark_eV": -1.7}, "Sn 5s": {"electrons_per_atom": 1.5, "centre_eV": -8.17, "lower_mark_eV": -10.2, "upper_mark_eV": -1.6}, "Sn 5p": {"electrons_per_atom": 3.1, "centre_eV": -4.08, "lower_mark_eV": -6.6, "upper_mark_eV": -0.7}}, "states_at_the_fermi_level_per_eV_per_atom": 0.35, "mean_states_per_eV_per_atom_in_ranges_from_the_fermi_level": {"−1.5 to 0 eV": 0.41, "−0.3 to 0 eV": 0.35, "0 to 0.3 eV": 0.34, "0 to 1.5 eV": 0.26}, "shares_at_the_fermi_level_percent": {"Sn 5p": 34, "Pd 4d": 18, "Cu 3d": 16, "Sn 5s": 8, "the rest": 25}, "states_at_the_fermi_level_per_eV_per_atom_of_its_element": {"Cu 3d": 0.11, "Pd 4d": 0.24, "Sn 5s": 0.11, "Sn 5p": 0.47}}, "ground_state": {"method": "r²SCAN", "program": "our DFT code", "energy_above_hull_meV_per_atom": 75, "magnetic_order": "none"}, "notes_on_the_results": {"notes": ["Within 1.5 eV of the Fermi level the density of states, per eV and atom and averaged over about 0.1 eV, is highest (0.59) at the lower end of that range. Within 1.5 eV of the Fermi level it is lowest (0.21) at the upper end of that range."]}, "run_times": {"this_property": ["Our DFT code, r²SCAN single point with density of states (8 atoms, 448 k-points, 2,520-point k-mesh for the density of states): 23 s on 16 vCPUs (AMD EPYC)."]}}